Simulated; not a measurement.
{"formula": "InGa7O12", "space_group": "P-1", "property": "point defect", "of": {"defect": "Si on Ga's site", "site": ["Ga", "2i", 0.4175, 0.4071, 0.7948]}, "method": {"name": "DD-RSH-CAM supercell at one k-point, with the atoms held where r²SCAN left them after a search in PBEsol, and corrected for its size", "program": "VASP 6.6.1, with our DFT code for the band gap and the permittivities, and pydefect 0.10.1 for the correction", "known_error": "Seventeen donors' levels were 0.19 eV from measured ones on average, but the six deeper than 0.1 eV were 0.4 off and the worst 1.7."}, "notes": ["Charges from +1 to −1 were calculated, in a supercell of 120 atoms whose images lie 9.9 Å apart. There, at one mean-value k-point, away from Γ, VASP relaxed eleven defect structures with PBEsol, and then, with r²SCAN, the best at each charge that the defect held. A relaxation stops, often at its first step in the second functional, once it is predicted to gain under 4 meV more in the first or 8 meV in the second, and that gain is counted. One that runs out of steps may have up to 50 meV left. The size correction (after Kumagai and Oba) uses a static permittivity of 9.9 to 12.3 by axis. Of three sites it is on the one that is lowest at a charge of +1, by 0.02 and 0.63 eV in PBEsol. Its other charges were started only there, and on another site its levels may differ. Of the seven sites that Ga has, only three were calculated.", "Only the nearest neighbours are listed, so longer bonds may be left out.", "The remaining notes are on the crystal's structure and ground state.", "The gap in r²SCAN is typically 20 to 30% too narrow, by our tests."], "caution": "Some of these results are doubtful; see the notes after them.", "values": {"host_band_gap_eV": 5.41, "stable_charges": [1, 0], "transition_levels": [{"charges": "+1/0", "above_valence_band_eV": 5.38, "below_conduction_band_eV": 0.03, "kind": "shallow donor"}]}, "structure": {"cell": {"a": 7.648, "b": 7.747, "c": 8.508, "alpha": 72.23, "beta": 75.52, "gamma": 67.08}, "sites": [["In", "2i", 0.0227, 0.2895, 0.2882], ["Ga", "2i", 0.0923, 0.0959, 0.7071], ["Ga", "2i", 0.1645, 0.6662, 0.0469], ["Ga", "2i", 0.2274, 0.4593, 0.4589], ["Ga", "2i", 0.2801, 0.0402, 0.0355], ["Ga", "2i", 0.3498, 0.8414, 0.4509], ["Ga", "2i", 0.4175, 0.4071, 0.7948], ["Ga", "2i", 0.4774, 0.2107, 0.2099], ["O", "2i", 0.0352, 0.3173, 0.536], ["O", "2i", 0.0561, 0.2724, 0.0384], ["O", "2i", 0.1259, 0.8711, 0.1334], ["O", "2i", 0.1369, 0.8988, 0.6093], ["O", "2i", 0.2163, 0.4606, 0.6877], ["O", "2i", 0.2259, 0.4456, 0.2201], ["O", "2i", 0.3023, 0.0197, 0.8104], ["O", "2i", 0.3021, 0.0537, 0.2687], ["O", "2i", 0.3708, 0.6182, 0.8786], ["O", "2i", 0.3724, 0.6361, 0.3702], ["O", "2i", 0.4452, 0.2248, 0.4411], ["O", "2i", 0.4649, 0.1912, 0.973]], "relaxed_in": "r²SCAN", "starting_structure": "an ordered model of a disordered alloy, made by putting other elements into a structure from the Materials Project or the Crystallography Open Database and relaxing it with the learned potential PET-OMat"}, "ground_state": {"method": "r²SCAN", "program": "our DFT code", "energy_above_hull_meV_per_atom": 7, "magnetic_order": "none"}, "notes_on_the_results": {"notes": ["VASP then ran DD-RSH-CAM on three of the defect's structures and on the perfect cell, with the atoms held. Those are the states that were stable in r²SCAN or might become so, and the hybrid hasn't tested any other charge. The valence-band top is the perfect cell's highest level, moved by r²SCAN's step from its k-point to the true top, and the gap of 5.4 eV is DD-RSH-CAM's by our DFT code. DD-RSH-CAM's share of exact exchange falls from 100% at short range to 26% at long range, which is the inverse of the crystal's electronic permittivity, and is half way between at 0.3 Å.", "As the Fermi level rises through the gap, the defect's charge goes from +1 to 0. (+1/0) is shallow: no deeper state of its electron was found, and a hydrogen-like model with a calculated band mass of 0.26 free-electron masses binds it by roughly 0.03 eV. No negative state was found to be stable in the gap.", "Counting from the valence-band top, the study from r²SCAN's energies, in HSE06's gap of 3.9 eV, has (+1/0) shallow, about 0.03 eV from the conduction-band bottom by a hydrogen-like model.", "At a charge of +1, it has 4 O at 1.66 Å, where Ga had 4 O at 1.83 to 1.87 Å.", "In DD-RSH-CAM some of the charge is in a band at a charge of 0, so that state is left out.", "At a charge of −1 the extra electrons spread widely from each of the search's usual starting structures that settled in PBEsol, whose conduction band lies too low. So four distorted starting structures were relaxed again at a k-point where that band lies 1.12 eV higher. The lowest structure that kept those electrons localised was relaxed in r²SCAN at the usual k-point, and kept them there too.", "These further numbers aren't settled. A state at a charge of 0 isn't counted, since some of the charge is in a band. If it is counted, then by DD-RSH-CAM's own states, at +1, 0 and −1, (+1/0) lies 0.16 eV inside the conduction band. The energy of so spread an electron depends on the cell. At its one k-point, the perfect crystal's lowest empty level lies 0.73 eV above the conduction-band bottom, and the electron gains up to 0.42 eV by exchange with itself.", "A shallow level's depth isn't the hybrid's own, since the model takes its mass and permittivity from the study in r²SCAN. In our tests on nine oxides of Zn, Cd or main-group metals, DD-RSH-CAM's gap was always wider than the measured one, by 0.7 eV on average. So this gap may be too wide, and levels may lie nearer one edge or both than is given."]}, "run_times": {"this_property": ["Our DFT code, r²SCAN DFPT permittivity and Born charges with their ground state (40 atoms, 48 k-points, further k-points of its own for the field's response): 3.6 min on 16 vCPUs (AMD EPYC).", "Our DFT code, RPA@r²SCAN dielectric matrix at one q-point with its ground state (40 atoms, 1 k-point, 1,824 empty bands, 150 eV screening cutoff): 60 s on 16 vCPUs (AMD EPYC).", "Our DFT code, DD-RSH-CAM single point (40 atoms, 3×3×3 k-mesh): 4.1 min on 32 vCPUs (AMD EPYC).", "Our DFT code, r²SCAN single point (40 atoms, 3×3×3 k-mesh): 18 s on 4 vCPUs (Intel Xeon 6975P-C).", "Our DFT code, HSE06 single point (40 atoms, 3×3×3 k-mesh): 2.3 min on 32 vCPUs (AMD EPYC).", "Our DFT code, r²SCAN single point with band energies (40 atoms, 48 k-points, bands at 4 k-points): 41 s on 4 vCPUs (Intel Xeon 6975P-C).", "Our DFT code, r²SCAN DFPT Γ-point phonons, permittivity and Born charges with their ground state (40 atoms, 48 k-points, further k-points of its own for the field's response): 7.9 min on 16 vCPUs (AMD EPYC).", "pydefect, finite-size charge corrections, 13 runs: 2 to 3 s each on 4 vCPUs, summing to 28 s.", "Its runs, timed or not, include those on the perfect crystal, and the semilocal search for the defect's structures."]}}